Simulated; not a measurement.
{"title": "GaH(g) → GaH*, on H-covered InN(0001)-2×2 with N adatoms", "sort": "adsorption of a growth species", "process": "epitaxy on InN from the vapour, or its doping, pretreatment or contamination", "equation": "GaH(g) → GaH*", "surface": "H-covered InN(0001)-2×2 with N adatoms: the face that ends in In, with one adatom over a hollow and one rest atom in each 2×2 unit. Each dangling bond bears H. In the equation, * marks a group on the surface.", "molecules": ["gallium monohydride"], "series": [{"series": "adsorption of a growth species, as the crystal changes (reaction: GaH(g) → GaH*; face: (0001)-2×2 with N adatoms; cover: H)", "what_changes": "the crystal", "here": "InN"}, {"series": "adsorption of a growth species, as the reaction changes (crystal: InN; face: (0001)-2×2 with N adatoms; cover: H)", "what_changes": "the reaction", "here": "GaH(g) → GaH*"}, {"series": "adsorption of a growth species, as the face changes (reaction: GaH(g) → GaH*; crystal: InN; cover: H)", "what_changes": "the face", "here": "(0001)-2×2 with N adatoms"}], "method": {"slab": "The slab has 8 atomic layers, and was built at the bulk's r²SCAN+rVV10 lattice constants. Its lowest two layers are held, as is the underside's ending of H on three dangling bonds in four and BF₃ on the fourth. The top's reconstruction and cover were chosen, and weren't tested against others. For this record DFT relaxed all but the 45 held atoms of the slab's 126 (In₄₈B₃N₅₁H₁₅F₉), in a periodic cell of 12.25 by 12.25 Å at 120° (1.30 nm²) that is 27.5 Å high.", "dft": "Plane-wave PAW DFT in our DFT code, with a cutoff of 570 eV (around which the plane waves fade out), a 2×2 mesh of k-points shifted from Γ by 0.5 and 0.5 of a step, Gaussian smearing of 0.02 eV and a dipole correction. Each gas is one molecule in a box, at the same cutoff. Structures were converged on r²SCAN+rVV10's own forces, to 0.03 eV/Å unless a doubt says otherwise, by our optimiser, in which a learned potential only chooses the next point. Each energy is then a single point with a search for lower electronic states, magnetic ones included. The values in HSE06-D3(BJ), rev-vdW-DF2 and RPBE are such single points on r²SCAN+rVV10's structures, and not those methods' own minima or saddles. RPBE has no dispersion term, so can put a state that dispersion binds, as it does a large adsorbed molecule, far too high.", "search": "Where a state's sites or forms were searched, that was done with the potential PET-MAD (PET-MAD-S 1.6, learned from r²SCAN without spin), with D3(BJ) added. DFT relaxed the lowest few, and its lowest is given, passing over any that were seen to have split or swapped atoms. A lower form may exist."}, "known_errors": ["This sort of step hasn't been checked against measurements. Where 17 of our saddles' energies from the gas were set against experiments, mostly for small molecules on silicon and metals, r²SCAN+rVV10 was off by 0.38 eV on average (70% of their mean size), and too low in 16. On the same structures the error was 0.30 eV (55%) in rev-vdW-DF2, 0.28 eV (51%) in RPBE.", "On our structures, mostly of non-metals, VASP's single points repeated 133 of r²SCAN+rVV10's barriers to 0.008 eV on average (1% of their mean size), and 159 reaction energies to 0.012 eV (1%). A finer k-mesh moved such values by under 0.01 eV on average (under 1%), and by 0.17 eV at most.", "Energies are electronic ones, extrapolated to no smearing, with no zero-point, thermal or entropy terms and no spin–orbit coupling. They hold for this slab and coverage, and the slab's size wasn't varied for this case."], "doubts": ["Some of these results are doubtful; see the notes after them."], "values": [{"quantity": "adsorption energy", "definition": "The energy with the molecule in the lowest place that was found, less that of the surface and the molecule apart, so it's negative where it binds. No path from the gas was calculated. Forms in which it takes a covering atom from the surface, which can lie lower, were passed over.", "eV": {"r²SCAN+rVV10": -2.7, "HSE06-D3(BJ)": -2.75, "rev-vdW-DF2": -2.24, "RPBE": -1.84}, "agreement": "The slab's 3 methods with dispersion agree on the sign, and span 0.51 eV, or 19% of r²SCAN+rVV10's value. RPBE, without dispersion, has the same sign as r²SCAN+rVV10."}], "states": {"about": "All of these are r²SCAN+rVV10's, unless a key names another method. An atom's number is its place in the cell, and a bonded neighbour is any atom within about 1.3 times the sum of the covalent radii, which at a saddle can be a mere contact. A slab's gap and edges are those of the whole thin slab at its k-points, surface states and underside included, so they aren't the material's own. Those points omit Γ, so they can overstate even the slab's gap, and serve only to compare states. Where a molecule has no bound empty level, its LUMO is a state of its box. The dipole is the whole cell's, and is positive where its positive end is on top.", "each": [{"state": "the surface", "formula": "In₄₈B₃N₅₁H₁₅F₉", "forms_relaxed_by_dft": 1, "gap_eV": {"r²SCAN+rVV10": 1.17, "HSE06-D3(BJ)": 1.77}, "band_edges_from_the_vacuum_eV": {"r²SCAN+rVV10": {"highest_filled": -5.23, "lowest_empty": -4.07}, "HSE06-D3(BJ)": {"highest_filled": -5.6, "lowest_empty": -3.83}}, "dipole_e_Å": 1.78}, {"state": "GaH in the gas", "formula": "GaH", "bonded_neighbours_Å": {"Ga1": "H2 1.67", "H2": "Ga1 1.67"}, "bader_charges_e": {"Ga1": 0.51, "H2": -0.51}, "homo_lumo_gap_eV": {"r²SCAN+rVV10": 3.02, "HSE06-D3(BJ)": 3.52}}, {"state": "GaH on the surface", "formula": "GaIn₄₈B₃N₅₁H₁₆F₉", "forms_relaxed_by_dft": 3, "bonded_neighbours_Å": {"Ga127": "H128 1.56, N119 1.90, In7 2.59", "H128": "Ga127 1.56"}, "bader_charges_e": {"Ga127": 0.82, "H128": -0.37}, "gap_eV": {"r²SCAN+rVV10": 1.2, "HSE06-D3(BJ)": 1.71}, "band_edges_from_the_vacuum_eV": {"r²SCAN+rVV10": {"highest_filled": -5.35, "lowest_empty": -4.15}, "HSE06-D3(BJ)": {"highest_filled": -5.64, "lowest_empty": -3.93}}, "dipole_e_Å": 1.68, "positions_Å": "In7 0.93 5.31 17.42; N119 3.81 5.31 18.92; Ga127 2.09 5.31 19.74; H128 2.09 5.31 21.30"}]}, "notes_on_the_results": {"doubts": ["With the molecule on it, the slab's own In7–N119 parted, so the adsorption energy includes that opening."]}, "run_times": ["relaxations with the learned potential PET-MAD and D3(BJ) (128 atoms): 199 s on 8 vCPUs (AMD EPYC).", "r²SCAN+rVV10 relaxation in our DFT code, with the learned potential PET-MAD choosing the steps, 4 runs (126 to 128 atoms): 145 to 313 s each on 16 vCPUs (AMD EPYC, Intel Xeon).", "r²SCAN+rVV10 single point in our DFT code, with a search for lower electronic states, 4 runs (126 to 128 atoms): 223 to 816 s each on 16 vCPUs (AMD EPYC, Intel Xeon).", "rev-vdW-DF2 single point in our DFT code, with a search for lower electronic states, 2 runs (126 to 128 atoms): 282 to 373 s each on 16 vCPUs (Intel Xeon).", "RPBE single point in our DFT code, with a search for lower electronic states, 2 runs (126 to 128 atoms): 163 to 537 s each on 16 vCPUs (Intel Xeon, Intel Xeon 6975P-C).", "HSE06-D3(BJ) single point in our DFT code, with a search for lower electronic states, 2 runs (126 to 128 atoms): 33 to 34 s each on one H100.", "r²SCAN+rVV10 relaxation of a molecule in our DFT code, with the learned potential PET-MAD choosing the steps (2 atoms): 35 s on 8 vCPUs (AMD EPYC).", "r²SCAN+rVV10 single point of a molecule in our DFT code, with a search for lower electronic states (2 atoms): 52 s on 8 vCPUs (AMD EPYC).", "rev-vdW-DF2 single point of a molecule in our DFT code, with a search for lower electronic states (2 atoms): 16 s on 8 vCPUs (AMD EPYC).", "RPBE single point of a molecule in our DFT code, with a search for lower electronic states (2 atoms): 9 s on 8 vCPUs (AMD EPYC).", "HSE06-D3(BJ) single point of a molecule in our DFT code, with a search for lower electronic states (2 atoms): 16 s on 8 vCPUs (AMD EPYC).", "ωB97M-V single point of a molecule in our DFT code, with a search for lower electronic states (2 atoms): 58 s on 8 vCPUs (AMD EPYC)."]}